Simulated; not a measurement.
{"formula": "Ca3Cu4Zn2", "space_group": "C2/m", "property": "plasma frequency and Fermi velocity", "method": {"name": "r²SCAN", "program": "The DFT code and BoltzTraP2 26.3.1", "known_error": "In our tests on 28 metals, its plasma frequencies missed the measured ones by 13% in the median and were mostly too high, most of all in the magnets Fe and FeSn, at 1.7 and 2.6 times the measured."}, "notes": ["BoltzTraP2 interpolated the bands from 2341 irreducible k-points. The sums over the Fermi surface are at 300 K, without spin–orbit coupling. The plasma frequency is Drude's, unscreened. All electrons are taken to have one mean free path λ, which isn't calculated. Correlations that make electrons heavier are left out."], "caution": "The crystal's structure or ground state is in some doubt; see the notes after the results.", "values": {"plasma_frequency_eV": 4.85, "rms_fermi_velocity_1e5_m_per_s": 6.11, "resistivity_times_mean_free_path_1e-16_ohm_m2": 13.8, "lowest_plasma_frequency_eV": 4.01, "highest_plasma_frequency_eV": 5.63, "resistivity_times_mean_free_path_along_best_axis_1e-16_ohm_m2": 10.5, "resistivity_times_mean_free_path_along_worst_axis_1e-16_ohm_m2": 19.0}, "structure": {"cell": {"a": 10.496, "b": 4.274, "c": 8.33, "beta": 108.91}, "sites": [["Ca", "2a", 0, 0, 0], ["Ca", "4i", 0.3649, 0, 0.3069], ["Cu", "4i", 0.093, 0, 0.4287], ["Cu", "4i", 0.2714, 0, 0.9363], ["Zn", "4i", 0.3351, 0, 0.6715]], "relaxed_in": "r²SCAN", "starting_structure": "a calculated one from the Alexandria database"}, "ground_state": {"method": "r²SCAN", "program": "dft", "energy_above_hull_meV_per_atom": 43, "magnetic_order": "none"}, "notes_on_the_results": {"notes": ["The plasma frequency is 5.63 eV along b, 4.78 at 8° from c and 4.01 at 8° from the normal to the bc plane, with a root mean square of 4.85. On their own k-mesh, these sums have 0.47 states per eV and atom at the Fermi level.", "The resistivity times λ is 10.5 × 10⁻¹⁶ Ω m² along b, 14.3 at 6° from c and 19.0 at 6° from the normal to the bc plane, with a harmonic mean of 13.8.", "The remaining notes are on the crystal's structure and ground state.", "The crystal lies 43 meV per atom above another structure of this formula, one from OQMD in space group C2/m too but with its atoms arranged differently."]}, "run_times": {"this_property": ["r²SCAN single point with band energies, 8 runs (9 atoms, 240 k-points): from 9 s (bands at 349 k-points) to 27 s (bands at 1,170 k-points) on 16 vCPUs, summing to 2.3 min.", "BoltzTraP2, band interpolation and Boltzmann transport, 4 runs (9 atoms, 6 bands): from 9 s (134 irreducible k-points) to 33 s (2,341 irreducible k-points) on 4 vCPUs (Intel Xeon), summing to 62 s.", "Together these used 41 vCPU-minutes."]}}